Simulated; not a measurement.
{"formula": "Hg2IrBr8", "space_group": "C2/m", "property": "Mössbauer parameters", "of": {"nucleus": "193Ir"}, "method": {"name": "r²SCAN+rVV10", "program": "dft", "known_error": "These runs use the DFT code's usual PAW data, as the ground state did."}, "notes": ["The hyperfine field rests on the calculated magnetic order, leaves out its orbital and dipolar parts, which can be as large, and isn't given as a value. It has hardly been tested at this nucleus, and may be several times off.", "Spin–orbit coupling is left out, which can move the gradients at and beside Hg and Ir. In our tests it moved some heavy elements' by next to nothing, and Bi's in Bi₂Se₃ by over half.", "The gradients are those of the magnetic state, whose order, uneven filling of the orbitals or slight distortion can give a site a gradient or an asymmetry that the structure's symmetry forbids.", "The gradient at Ir depends on how its open d shell is filled, which spin–orbit coupling, left out here, can change. In our tests on four salts of Fe with nearly degenerate d orbitals, the splittings were mostly 1.6 to 3 times too large.", "The remaining notes are on the crystal's structure and ground state.", "Without a U, the gap in r²SCAN+rVV10 of a compound with moments on an open d shell can be several times too narrow.", "The magnetic orders were compared without spin–orbit coupling, which is strong on Ir, and can change which is lowest.", "r²SCAN+rVV10 can choose the wrong magnetic order, or give one to a crystal that really has none."], "structure": {"cell": {"a": 11.957, "b": 7.998, "c": 6.768, "beta": 89.41}, "sites": [["Hg", "4h", 0, 0.2696, 0.5], ["Ir", "2a", 0, 0, 0], ["Br", "4i", 0.1239, 0, 0.2936], ["Br", "4i", 0.3551, 0, 0.6499], ["Br", "8j", 0.1183, 0.2181, 0.8487]], "relaxed_in": "r²SCAN+rVV10", "starting_structure": "a calculated one from the Alexandria database"}, "values": {"sites": {"Ir": {"isomer_shift_mm_per_s": -1.15, "quadrupole_splitting_mm_per_s": -3.23, "Vzz_1e21_V_per_m2": -21.0, "asymmetry": 0.02, "Vzz_axis": "towards a neighbouring Br", "contact_hyperfine_field_T": null}}}, "ground_state": {"method": "r²SCAN+rVV10", "program": "dft", "energy_above_hull_meV_per_atom": 24, "magnetic_order": "antiferromagnetic"}, "notes_on_the_results": {"notes": ["The parameters are for atoms at rest. Velocities are for the γ ray of 73 keV. The splitting has the sign of eQVzz, for the ground level's tabulated quadrupole moment Q of +751 mb (Stone, IAEA, INDC(NDS)-0833, 2021).", "At Ir the calculation gives a contact hyperfine field of size 15.3 T.", "By Löwdin's projections in the DFT code, Ir's d orbitals hold 7.61 electrons, and dxy + dx²−y² − (dxz + dyz)/2 − dz² is −0.35, with z along the axis of Vzz. These counts move charge from anions to cations, so they compare only between sites with like neighbours, and to about 0.03 electron. A positive imbalance makes Vzz more positive, but uneven p orbitals, which aren't counted, often outweigh it.", "The isomer shift is against Ir metal, from the density at the nucleus by a straight line that is fitted to the measured shifts of 7 sites. So few sites make the known error itself unsure, and five of them are complex ions, which we calculated in salts of our own choice.", "The remaining notes are on the crystal's structure and ground state.", "We don't give the band gap with spin–orbit coupling, which is in doubt."]}, "run_times": {"this_property": ["r²SCAN+rVV10 single point with electric field gradients (22 atoms, 144 k-points, spin-polarised): 91 s on 16 vCPUs (Intel Xeon).", "r²SCAN+rVV10 single point (22 atoms, 144 k-points, spin-polarised): 66 s on 16 vCPUs (AMD EPYC).", "Together these used 42 vCPU-minutes."]}}